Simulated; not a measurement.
{"formula": "ZrSe3", "space_group": "P2_1/m", "property": "the gap's shift by zero-point motion and by warming, and its slope", "method": {"name": "the gap with temperature, starting from the crystal as relaxed in r²SCAN+rVV10", "program": "VASP 6.6.1; our DFT code; the learned potential PET-OMAD", "settings": {"functional": "r2SCAN"}, "run_in": "r²SCAN", "in_general": "Second-order perturbation theory (Allen, Heine and Cardona, non-adiabatic) shifts the ground state's band edges by PBEsol's or r²SCAN's harmonic phonons, corrected for long polar waves. Thermal expansion comes from a learned potential, which relaxes the crystal itself, and its effect from the ground state's method. Anharmonicity, spin–orbit coupling and excitons are omitted. PBE's zero-point shifts mostly lie within 25% of measured ones (Miglio and others, 2020), and slopes are usually too gentle. A run that names no functional takes r²SCAN where the tool allows that for the crystal, and otherwise PBEsol. In our tests on 15 crystals, r²SCAN's zero-point shifts were 40% over measured ones at the median. PBEsol's shifts are ABINIT's or Quantum ESPRESSO 7.5's, with our own pseudopotentials. r²SCAN's are VASP's, from displaced supercells. Our scripts join the sums and work out α, the expansion, supercells' force constants and, outside ABINIT, the longest waves."}, "values": {"zero-point_shift_of_the_gap_with_r²SCAN's_phonons_in_meV": null, "shift_of_the_gap_at_300_K_from_the_static_crystal's_with_r²SCAN's_phonons_in_meV": null, "change_of_the_gap_with_temperature_near_300_K_with_r²SCAN's_phonons_in_meV/K": null, "change_of_the_gap_with_temperature_near_300_K_at_a_fixed_lattice_with_r²SCAN's_phonons_in_meV/K": -0.283, "zero-point_shift_of_the_gap_at_a_fixed_lattice_with_r²SCAN's_phonons_in_meV": -72, "shift_of_the_gap_at_300_K_at_a_fixed_lattice_with_r²SCAN's_phonons_in_meV": -120, "band_gap_at_300_K_with_r²SCAN's_phonons_in_eV": null, "Fröhlich_coupling_α_of_the_more_strongly_coupled_carrier_with_r²SCAN's_phonons": 0.5}, "structure": {"cell": {"a": 5.438, "b": 3.762, "c": 9.494, "beta": 97.56}, "sites": [["Zr", "2e", 0.2144, 0.25, 0.3435], ["Se", "2e", 0.0446, 0.25, 0.8267], ["Se", "2e", 0.6141, 0.25, 0.8326], ["Se", "2e", 0.737, 0.25, 0.4456]], "relaxed_in": "r²SCAN+rVV10", "starting_structure": "a measured one from the Crystallography Open Database"}, "notes_on_the_results": {"notes": ["The gap with temperature, by the non-adiabatic theory of Allen, Heine and Cardona in VASP, with r²SCAN's electrons and harmonic phonons in the ground state's own cell. Between the ground state's band edges this calculation has a gap of 0.64 eV.", "At a fixed lattice, zero-point motion moves the valence edge (at a point near k = (0.1, 0, −0.01)) by +26 meV and the conduction edge (at the zone-boundary point k = (0.5, 0, 0)) by −45, and so the gap by −72. At 300 K these are +58, −61 and −120 meV.", "For comparison, the long-range field of polar phonons alone would bind a hole by 12 meV (α = 0.46, with ⟨√m⟩² = 0.82 electron masses), and an electron by 15 meV (α = 0.54, with ⟨√m⟩² = 0.75 electron masses). That is Fröhlich's αħω, with ε∞ = 9.3, ε₀ = 12.4 and a mean polar phonon of 27 meV. The Born charges and ε∞ are by perturbation theory in our DFT code, with r²SCAN.", "The phonons' mean energy is 19 meV. The atoms' root mean square displacements along one axis at 0 and 300 K are, in pm: Se 4.4 and 10.3; Zr 3.7 and 8.4.", "The thermal expansion is left out, since in the learned potential PET-OMAD, which relaxes the structure in place of DFT, some modes change so steeply with strain that the approximation fails by 300 K, as it does near a soft mode or in a very anharmonic crystal. Taken at face value it gives a mean linear coefficient of 25.0 × 10⁻⁶/K. Any expansion would have been doubtful here, as the learned potential that gives it has no dispersion, which layers, chains and molecules need.", "Without the expansion there are no totals. At a fixed lattice, the gap changes by −0.283 meV/K near 300 K.", "The phonons were calculated in one supercell, of 96 atoms and with one wave vector for its electrons, and interpolated to a mesh of 20×20×8, with a correction for longer polar waves. Halving that mesh moves the shifts at 0 and 300 K by 10 and 8 meV, and the slope by 0.01 meV/K."]}, "run_times": {"this_calculation": ["Our DFT code, r²SCAN single point (8 atoms, 120 k-points): 46 s on 4 vCPUs (Intel Xeon).", "Our DFT code, r²SCAN DFPT permittivity and Born charges with their ground state (8 atoms, 120 k-points, 480-point k-mesh for the density and further k-points of its own for the field's response): 1.9 min on 16 vCPUs (AMD EPYC).", "The learned potential PET-OMAD, relaxation, and quasi-harmonic phonons in supercells (8-atom unit cell): 1.9 min on 4 vCPUs (AMD EPYC).", "Our DFT code, r²SCAN+rVV10 single point with band energies, 3 runs (8 atoms, 120 k-points): from 12 s (bands at 1 k-point) to 14 s (bands at 10 k-points) on 4 vCPUs (Intel Xeon), summing to 38 s."]}}